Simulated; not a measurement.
{"title": "The residual resistivity of ScAl (CsCl type) with a long-range order of 0.75", "composition, at.%": {"Sc": 50.0, "Al": 50.0}, "the perfect crystal": "ScAl (CsCl type), Pm-3m (221)", "series": ["The residual resistivity of ScAl (CsCl type) as it loses its order", "The residual resistivity of aluminides with a long-range order of about 0.75"], "method": "The Kubo–Greenwood formula, summed by our own script on the levels and velocities of plane-wave PAW DFT in VASP 6.6.1, in PBEsol, r²SCAN and LDA, all on structures that PBEsol relaxed at 400 eV on 2×2×2 k-points. Each method has one self-consistent run on each cell, on 8 other inequivalent k-points, at 400 eV, with a Gaussian smearing of 0.1 eV and the PBE PAW datasets Al and Sc_sv. The moments are collinear and began parallel, but were free to turn over, and no other magnetic order was tried. Each spin's resistivity is fitted alone, and the two are combined in parallel, as if no spin flipped. PBEsol comes first, since r²SCAN tends to overestimate metals' moments. Since weak moments are easily lost, each run's charge first settled without spin, and moments of 1.2 μB on each Sc then had 20 steps of plain mixing, before Pulay's. The atoms' relaxation had no spin. The perfect crystal was run without spin. A periodic cell conducts perfectly by itself, so each one's conductivity, as a mean over directions, was summed with an added scattering rate η of 0.1 to 0.5 eV (a Lorentzian's half width), and fitted to 1/(ρ + aη) + cη. The result is the cells' mean ρ, and the extrapolation is our own. The atoms are at rest, so it leaves out phonons, as well as grain boundaries, surfaces, spin–orbit coupling and localisation beyond the cell.", "structures found by": "Three supercells of different shapes each had 106 Sc and 106 Al sites. In each, 13 random atoms of each element swapped places. The long-range order is 1 less the shares of each element's sites that hold the other, so that 0 is random. Each cell was shaken and relaxed on the learned potential PET-MAD, and PBEsol then relaxed its atoms and its cell. The disorder is frozen in, and wasn't annealed. We didn't calculate whether the crystal would hold so much, or would hold it in this form, so a real film may instead have other defects, clusters or a second phase.", "our tests": "We compared about 680 of our results with about 3 defects for each 100 sites, in PBEsol, with the dilute limit by another method and program, which they needn't match exactly. In hosts with ample carriers, about 530 defects with no spin gave a median of 0.99 times that limit, with four fifths between 0.78 and 1.22 times, and all between 0.3 and 2.5. Another 70 weak scatterers, whose limit is under 5 µΩ·cm, gave 0.8 to 2.3 times, and 34 that were run with spin 0.2 to 1.9. In semimetals and other hosts with few carriers, 46 gave 0.1 to 3.3 times. That leaves out the cases that we call unresolved and ten whose guests lay in another place, and no larger amount was compared. The functionals share these errors, so their spread is no bound on them.", "lab check": "This method narrowly passed its lab check on crystals. r²SCAN (or PBEsol, for three with moments) was off by a factor of 1.32 on average, where our limit for passing is 1.35, against the measured residual resistivities of 21 crystals with 2 to 26% of vacancies or solutes. It gave 0.6 to 1.3 times the measured value, but 3.5 times for one nitride whose perfect crystal is unstable. It put in the right order all ten pairs that differ only in amount, and whose measured values differ by over 20%. None had interstitials or exchanged atoms, and none was of NiAl, TiN, Ru, Mo, Rh or Ir.", "doubts": ["Its moments began parallel, and its electrons' spins never flip. Unaligned moments or spin–orbit coupling could raise the value. r²SCAN tends to overestimate metals' moments."], "results": {"PBEsol": {"the residual resistivity, in µΩ·cm": 153, "the same from each cell alone, µΩ·cm": [149, 154, 155], "the same from η of 0.2 to 0.6 eV, µΩ·cm": 156, "the same for each spin alone, along the starting moments and against them, as a mean over the cells with spin, µΩ·cm": [310, 300], "the same for the perfect crystal, which should give zero, µΩ·cm": 2.0, "states at the Fermi level, per eV and atom": 0.77, "the perfect crystal's states there": 0.4, "energy over the perfect crystal, eV per atom": 0.094, "mean and largest size of an atom's moment, μB": [0.0, 0.05], "each cell's net moment and the sum of its atoms' moments' sizes, μB": [[0.0, 0.0]]}, "r²SCAN": {"the residual resistivity, in µΩ·cm": 157, "the same from each cell alone, µΩ·cm": [153, 159, 158], "the same from η of 0.2 to 0.6 eV, µΩ·cm": 160, "the same for each spin alone, along the starting moments and against them, as a mean over the cells with spin, µΩ·cm": [330, 300], "the same for the perfect crystal, which should give zero, µΩ·cm": 1.2, "states at the Fermi level, per eV and atom": 0.63, "the perfect crystal's states there": 0.36, "energy over the perfect crystal, eV per atom": 0.095, "mean and largest size of an atom's moment, μB": [0.03, 0.4], "each cell's net moment and the sum of its atoms' moments' sizes, μB": [[6.9, 7.3], [4.8, 5.1], [5.8, 6.3]]}, "LDA": {"the residual resistivity, in µΩ·cm": 156, "the same from each cell alone, µΩ·cm": [153, 158, 158], "the same from η of 0.2 to 0.6 eV, µΩ·cm": 160, "the same for each spin alone, along the starting moments and against them, as a mean over the cells with spin, µΩ·cm": [310, 310], "the same for the perfect crystal, which should give zero, µΩ·cm": 2.3, "states at the Fermi level, per eV and atom": 0.79, "the perfect crystal's states there": 0.4, "energy over the perfect crystal, eV per atom": 0.098, "mean and largest size of an atom's moment, μB": [0.0, 0.0], "each cell's net moment and the sum of its atoms' moments' sizes, μB": [[0.0, 0.0], [0.0, 0.0], [0.0, 0.0]]}}, "the methods' range, as % of their mean": 3, "each element's rough share of the states at the Fermi level within the atoms' spheres, in PBEsol, %": {"Sc": 95, "Al": 5}, "the relaxed cells, in PBEsol": {"density, g/cm³": 3.12, "the perfect crystal's density, g/cm³": 3.17, "swelling over the perfect crystal with as many sites, % by volume (unsure by 0.5 points or more)": 1.8, "the largest principal strain of any cell against the perfect crystal, at equal volumes, % (unsure by up to 2 points)": 2.4, "rms move of the atoms from their sites, Å": 0.25, "shortest and typical distance from an atom of the first element to the nearest of the second, Å": {"Al–Al": [2.63, 2.83], "Al–Sc": [2.73, 2.86], "Sc–Sc": [2.86, 3.06]}}, "the first cell": {"vectors, Å": [[0.018, -13.459, 6.773], [3.362, -6.669, -13.417], [17.009, 3.347, 3.397]], "atoms, Å": [["Al", 16.91, -3.37, 6.74], ["Al", 20.1, -3.64, -9.7], ["Al", 3.43, -16.61, -6.71], ["Al", 3.08, -16.65, -3.11], ["Al", 3.45, -13.49, -6.53], ["Al", 3.44, -13.37, -3.46], ["Al", 3.21, -13.47, -0.09], ["Al", 5.52, -12.06, 5.45], ["Al", 3.68, -13.33, 3.74], ["Al", 3.17, -9.95, -10.25], ["Al", 3.5, -9.88, -6.74], ["Al", 3.5, -10.02, -3.2], ["Al", 3.66, -10.24, 3.62], ["Al", 3.16, -6.95, -10.23], ["Al", 3.55, -6.96, -6.79], ["Al", 3.48, -6.74, -3.21], ["Al", 8.61, -11.97, -8.19], ["Al", 3.54, -6.61, 3.34], ["Al", 3.25, -16.53, -0.19], ["Al", 3.42, -3.29, -3.11], ["Al", 3.23, -3.5, -0.17], ["Al", 3.53, 0.15, 0.0], ["Al", 8.35, -15.14, -1.76], ["Al", 6.78, -16.98, -3.27], ["Al", 6.8, -13.56, -6.53], ["Al", 6.92, -13.35, -3.44], ["Al", 6.83, -13.66, -0.06], ["Al", 8.27, -12.1, 5.42], ["Al", 6.82, -13.3, 3.44], ["Al", 8.3, -8.1, -8.55], ["Al", 7.12, -10.28, -9.73], ["Al", 6.96, -9.87, -6.91], ["Al", 6.87, -10.12, -3.27], ["Al", 6.85, -9.96, 0.09], ["Al", 8.45, -8.24, 5.04], ["Al", 6.93, -10.03, 6.63], ["Al", 6.7, -6.5, -10.05], ["Al", 6.71, -6.5, -3.57], ["Al", 6.84, -6.77, 0.19], ["Al", 6.83, -6.71, 3.29], ["Al", 6.75, -3.51, -3.59], ["Al", 6.88, -3.23, 0.23], ["Al", 6.64, -3.29, 3.55], ["Al", 6.89, -0.33, 0.37], ["Al", 10.3, -16.6, -3.07], ["Al", 10.34, -13.49, -6.37], ["Al", 10.11, -13.59, -0.05], ["Al", 9.95, -9.88, -6.95], ["Al", 10.12, -10.17, -3.2], ["Al", 10.08, -9.94, -0.04], ["Al", 9.91, -10.33, 3.71], ["Al", 9.98, -10.19, 6.56], ["Al", 10.26, -6.89, -10.05], ["Al", 10.08, -6.88, -6.86], ["Al", 10.25, -6.57, -3.33], ["Al", 11.59, -4.94, 1.47], ["Al", 10.14, -6.78, 0.08], ["Al", 10.33, -6.54, 3.43], ["Al", 10.07, -3.17, -6.82], ["Al", 10.19, -3.18, -0.19], ["Al", 10.43, -3.61, 3.53], ["Al", 10.12, -0.1, -0.11], ["Al", 13.81, -16.9, -3.07], ["Al", 13.44, -13.39, -6.59], ["Al", 13.47, -13.3, -3.32], ["Al", 13.68, -13.29, 0.24], ["Al", 13.58, -13.28, 3.23], ["Al", 13.64, -10.03, -6.64], ["Al", 13.5, -10.1, -3.27], ["Al", 13.55, -10.08, 0.15], ["Al", 13.69, -10.17, 3.25], ["Al", 13.73, -10.07, 6.97], ["Al", 13.63, -6.67, -9.94], ["Al", 13.61, -6.79, -6.64], ["Al", 13.41, -6.65, -3.44], ["Al", 13.41, -6.57, 0.25], ["Al", 13.34, -6.48, 3.19], ["Al", 13.78, -6.83, 6.98], ["Al", 13.75, -3.4, -6.71], ["Al", 13.47, -3.42, -3.37], ["Al", 13.58, -3.53, 0.13], ["Al", 13.36, -3.65, 3.23], ["Al", 15.54, 1.96, 1.6], ["Al", 13.83, 0.13, 0.26], ["Al", 18.34, -5.26, -8.21], ["Al", 13.79, 0.17, 3.13], ["Al", 16.99, -13.55, -3.34], ["Al", 18.56, -11.38, 1.52], ["Al", 17.18, -13.44, 0.27], ["Al", 17.18, -13.17, 3.26], ["Al", 17.04, -9.92, -6.52], ["Al", 18.99, -8.25, -1.62], ["Al", 17.01, -9.83, -3.08], ["Al", 16.93, -9.77, -0.17], ["Al", 16.88, -9.89, 6.56], ["Al", 16.98, -6.94, -6.51], ["Al", 17.01, -6.83, -3.09], ["Al", 16.99, -6.8, -0.22], ["Al", 17.2, -6.9, 3.63], ["Al", 17.0, -3.34, -6.81], ["Al", 1.64, -4.98, -5.08], ["Al", 16.95, -3.48, -3.12], ["Al", 16.91, -3.45, -0.19], ["Al", 17.2, -3.16, 3.56], ["Al", 16.8, 0.08, 0.26], ["Al", 5.18, -8.39, -11.81], ["Sc", 5.18, -11.77, -8.28], ["Sc", 4.92, -18.6, -5.03], ["Sc", 5.08, -15.22, -4.89], ["Sc", 5.13, -15.03, -1.81], ["Sc", 5.1, -11.63, -5.07], ["Sc", 5.16, -11.8, -1.63], ["Sc", 5.21, -11.87, 1.59], ["Sc", 5.16, -8.51, -8.76], ["Sc", 5.21, -8.45, -4.98], ["Sc", 5.23, -8.33, -1.63], ["Sc", 5.1, -8.46, 1.79], ["Sc", 3.26, -10.08, 0.0], ["Sc", 5.28, -8.18, 5.1], ["Sc", 4.78, -5.03, -8.55], ["Sc", 4.63, -4.92, -5.11], ["Sc", 5.26, -5.0, -1.58], ["Sc", 5.19, -4.96, 1.68], ["Sc", 3.26, -6.64, 0.01], ["Sc", 4.99, -15.07, 1.75], ["Sc", 5.23, -1.73, -1.56], ["Sc", 4.81, -1.78, 1.82], ["Sc", 8.71, -18.47, -4.91], ["Sc", 8.56, -15.25, -4.84], ["Sc", 7.0, -16.91, -6.79], ["Sc", 8.49, -11.63, -5.17], ["Sc", 8.45, -11.82, -1.55], ["Sc", 8.48, -11.76, 1.59], ["Sc", 8.51, -8.37, -4.97], ["Sc", 8.43, -8.25, -1.74], ["Sc", 8.62, -8.42, 1.94], ["Sc", 6.85, -10.27, 3.64], ["Sc", 12.04, -15.27, -4.85], ["Sc", 8.66, -5.06, -8.48], ["Sc", 8.64, -5.06, -5.13], ["Sc", 6.64, -6.6, -6.78], ["Sc", 8.41, -5.02, -1.61], ["Sc", 8.6, -4.97, 1.76], ["Sc", 11.74, -11.77, -8.33], ["Sc", 8.4, -15.09, 1.75], ["Sc", 6.71, -3.4, -6.8], ["Sc", 8.27, -1.74, -1.73], ["Sc", 8.73, -1.83, 1.92], ["Sc", 11.99, -8.48, -8.35], ["Sc", 11.89, -5.01, -11.66], ["Sc", 12.11, -15.07, -1.5], ["Sc", 11.84, -11.55, -5.03], ["Sc", 11.88, -11.75, -1.49], ["Sc", 10.2, -13.46, -3.34], ["Sc", 11.69, -11.68, 1.71], ["Sc", 12.05, -11.7, 5.18], ["Sc", 10.1, -13.4, 3.62], ["Sc", 11.75, -8.42, -5.03], ["Sc", 11.86, -8.35, -1.63], ["Sc", 11.81, -8.45, 1.81], ["Sc", 11.76, -8.42, 5.08], ["Sc", 15.17, -15.16, -5.01], ["Sc", 11.87, -5.05, -8.32], ["Sc", 11.83, -5.01, -5.21], ["Sc", 11.85, -5.05, -1.57], ["Sc", 12.03, -5.15, 5.39], ["Sc", 11.93, -1.66, -5.12], ["Sc", 12.18, -1.52, -1.59], ["Sc", 10.26, -3.24, -3.27], ["Sc", 11.92, -1.71, 1.71], ["Sc", 15.36, -8.44, -8.4], ["Sc", 11.77, 1.64, 1.62], ["Sc", 15.33, -14.96, -1.53], ["Sc", 15.33, -11.7, -4.87], ["Sc", 15.34, -11.71, -1.61], ["Sc", 15.52, -11.58, 1.6], ["Sc", 15.31, -11.81, 5.09], ["Sc", 15.24, -8.4, -4.83], ["Sc", 14.95, -8.29, -1.61], ["Sc", 15.29, -8.23, 1.69], ["Sc", 14.96, -8.28, 4.9], ["Sc", 15.49, -8.51, 8.66], ["Sc", 15.43, -5.24, -8.26], ["Sc", 15.33, -5.08, -4.94], ["Sc", 15.15, -5.13, -1.65], ["Sc", 15.5, -5.1, 1.79], ["Sc", 15.21, -5.01, 4.99], ["Sc", 18.64, -11.64, -4.86], ["Sc", 15.37, -1.68, -4.93], ["Sc", 15.41, -1.55, -1.71], ["Sc", 15.25, -1.94, 1.76], ["Sc", 15.12, -1.71, 4.97], ["Sc", 18.76, -15.01, -1.53], ["Sc", 17.03, -16.9, -3.25], ["Sc", 18.58, -11.69, -1.55], ["Sc", 1.74, -15.26, 1.95], ["Sc", 18.84, -8.36, -4.75], ["Sc", 1.65, -11.73, -1.91], ["Sc", 2.03, -11.91, 1.95], ["Sc", 17.14, -9.94, 3.57], ["Sc", 1.59, -11.82, 5.18], ["Sc", 18.55, -5.08, -5.0], ["Sc", 18.83, -5.05, -1.6], ["Sc", 1.56, -8.38, -1.74], ["Sc", 1.74, -8.32, 1.86], ["Sc", 5.16, -15.03, -8.4], ["Sc", 16.92, -6.83, 6.65], ["Sc", 18.64, -1.89, -4.75], ["Sc", 1.53, -5.11, -2.01], ["Sc", 1.79, -4.79, 1.94], ["Sc", 1.62, -1.45, -1.58], ["Sc", 16.9, 0.04, 3.39]]}, "run_times": ["relaxations with the learned potential PET-MAD, and not DFT, 4 runs (212 atoms): 29 to 95 s each on 4 vCPUs (AMD EPYC).", "PBEsol relaxation, in VASP, 4 runs (212 atoms): 1,209 to 8,107 s each on 32 vCPUs (AMD EPYC, Intel Xeon).", "r²SCAN single point with optical matrix elements, in VASP, 6 runs (212 atoms): 3,222 to 25,592 s each on 32 vCPUs (AMD EPYC, Intel Xeon).", "PBEsol single point with optical matrix elements, in VASP, 6 runs (212 atoms): 2,162 to 13,907 s each on 32 vCPUs (AMD EPYC, Intel Xeon).", "LDA single point with optical matrix elements, in VASP, 6 runs (212 atoms): 2,125 to 13,665 s each on 32 vCPUs (AMD EPYC, Intel Xeon)."]}